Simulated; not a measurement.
{"formula": "Cr2Fe", "space_group": "Fmmm", "property": "magnetic ground state among collinear orders", "method": {"name": "r²SCAN", "program": "dft", "known_error": "On metals of V to Ni other than oxides and halides in our tests, it told rightly whether a magnet has a net moment or is an antiferromagnet in 82 of 96, made strong magnets' net moments 14% too large on average, and gave moments to 13 of 22 that have no magnetic order. Its competing phases and elements may have used any of our builds. Put on one zero, their energies agreed within 0.13 meV per atom in nine of ten, but about one magnetic run in fifty ended in another state."}, "notes": ["The moments are spins alone, and a site's is that within a sphere whose radius is about 0.4 of its atom's shortest bond.", "r²SCAN puts the magnetic metals Cr, Fe and Co too low in energy beside many of their compounds, so one that has been made can seem unstable, most of all where that element is among its competing phases.", "Plain r²SCAN's moments in the antiferromagnetic metals that we tested were about right where the measured ones are large, but 1 to 2 μB too high where those are about 2 μB or less. Plain r²SCAN also gives moments, small or large, to many metals that have no magnetic order.", "r²SCAN's large moments on Cr made several metals' volumes over 5% too large in our tests."], "caution": "Some of these results are doubtful; see the notes after them.", "structure": {"cell": {"a": 2.915, "b": 4.252, "c": 12.537}, "sites": [["Cr", "8i", 0, 0, 0.3346], ["Fe", "4a", 0, 0, 0]], "relaxed_in": "r²SCAN", "starting_structure": "a calculated one from the Alexandria database"}, "values": {"magnetic_order": "antiferromagnetic", "kind_of_order_is_decided_in_this_method": true, "net_moment_μB_per_formula_unit": 0.0, "site_moments_μB": {"Cr": [2.55, -2.55], "Fe": [2.86, -2.86]}, "list_of_orders": [{"order": "the ground state's order (spins opposed in all of the Cr–Fe pairs at 2.53 Å and all of the Cr–Cr pairs at 2.58 Å)", "energy_meV_per_magnetic_atom": -184}, {"order": "parallel spins (0.2 μB on Cr)", "energy_meV_per_magnetic_atom": 0}, {"order": "spins opposed in all of the Cr–Fe pairs at 2.53 Å and 1/3 of the Cr–Cr pairs at 2.58 Å (0.5 μB on Cr)", "energy_meV_per_magnetic_atom": 0.6}]}, "ground_state": {"method": "r²SCAN", "program": "dft", "energy_above_hull_meV_per_atom": 231}, "notes_on_the_results": {"notes": ["By their coarse meshes of k-points, the list's energies can be several meV off.", "In a separate calculation of its elastic constants at 0 K, a strain lowered the structure's energy, so it came out mechanically unstable. These values are for it undistorted.", "Spins are opposed in all of the Cr–Fe pairs at 2.53 Å and in all of the Cr–Cr pairs at 2.58 Å. The spins form alternating (100) layers, 1.5 Å apart.", "This is the lowest state found from 31 collinear starts. The list's distances and energies, per Cr or Fe atom, are from rougher runs with fewer k-points, on one structure close to the final one. With the two compared states relaxed and with the full k-points, this state lies 25 meV per Cr or Fe atom below parallel spins. The list leaves out further states, from +87 up."]}}